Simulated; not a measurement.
{"formula": "SrLaMnO4", "space_group": "I4mm", "property": "Bader charges", "method": {"name": "r²SCAN+U (U = 1.7 eV on Mn), with Bader's analysis of the density", "program": "our DFT code", "known_error": "In our tests on over 100 crystals, our DFT code's and VASP's mean charges of an element differed by 0.01 e in the median, and by about 0.3 e at most, in perchlorates, where our DFT code's match a calculation with all the electrons."}, "notes": ["Sites are numbered by element in the order of the structure's list, and are given only where an element's atoms differ by 0.05 e or more.", "A Bader charge is not an oxidation state: in a salt it's usually smaller, and in an alloy it also counts how the atoms share the space.", "Our own script averages the atoms' charges, and gives any maximum of the density on a bond between two like atoms of a non-metal or metalloid to those atoms.", "Electrons between the atoms, as in an electride, count as an atom's unless the density has a maximum there.", "The remaining notes are on the crystal's structure and ground state.", "r²SCAN+U can choose the wrong magnetic order, or give one to a crystal that really has none."], "caution": "The crystal's structure or ground state is in some doubt; see the notes after the results.", "structure": {"cell": {"a": 3.847, "c": 12.774}, "sites": [["Sr", "2a", 0, 0, 0], ["La", "2a", 0, 0, 0.2856], ["Mn", "2a", 0, 0, 0.639], ["O", "2a", 0, 0, 0.4682], ["O", "2a", 0, 0, 0.8093], ["O", "4b", 0, 0.5, 0.1469]], "relaxed_in": "r²SCAN+U (U = 1.7 eV on Mn)", "starting_structure": "a calculated one from the Alexandria database"}, "values": {"mean_charges_e": {"Sr": 1.59, "La": 2.1, "Mn": 1.78, "O": -1.37}, "charges_of_unlike_sites_e": {"O1": -1.42, "O2": -1.41, "O3": -1.32}, "mean_basin_volumes_Å3": {"Sr": 15.9, "La": 18.2, "Mn": 7.5, "O": 13.2}}, "ground_state": {"method": "r²SCAN+U", "program": "our DFT code", "energy_above_hull_meV_per_atom": 1, "magnetic_order": "ferromagnetic", "kind_of_order_is_decided_in_this_method": false}, "notes_on_the_results": {"notes": ["The remaining notes are on the crystal's structure and ground state.", "The magnetic order is undecided, since the lowest states are too close to rank with confidence.", "The Mn ions lie on a symmetry axis and, by a rough count from the net moment, may have their d level partly filled, and no run started from a Jahn–Teller distortion that alternates from ion to ion. So r²SCAN+U could have missed a gap that needs such a distortion, or an order of the orbitals or charges.", "The crystal comes out as a metal with its U, which suits insulators: a U favours moments, and an order of charges or orbitals that would open a gap can be missed."]}, "run_times": {"this_property": ["Our DFT code, r²SCAN+U single point with Bader charges (7 atoms, 1,024 k-points, spin-polarised): 61 s on 4 vCPUs (AMD EPYC)."]}}